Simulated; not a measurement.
{"formula": "CaLaSeS", "space_group": "R3m", "property": "orbital make-up of the electronic states", "method": {"name": "r²SCAN+rVV10, with Löwdin's projections of the states", "program": "our DFT code", "known_error": "In our tests on 61 crystals, our DFT code and VASP agreed within 0.05 eV on a centre and 1 point on a share nine times in ten, but another choice of orbitals often changes a share by 10 to 60% of itself, and typically moves a centre by 0.1 eV, or by 0.3 for an early metal's d and 0.7 for a metal's p."}, "notes": ["Our DFT code projects the states on free atoms' orbitals, made orthogonal by Löwdin's method, and our own script averages over energy, so counts and shares are approximate.", "A shell's centre is the mean energy of the middle 80% of its filled states, over all its element's atoms, and its marks are the means around their 10% and 90% points. Its count includes its share of the bonds, so a formally empty shell has one too.", "Energies are from the Fermi level, and states are counted down to −12 eV, or −17 for La 5d, Se 4p and S 3p. A shell may have gaps between its marks, so its centre is a mean and needn't be a level. Weight in a distant band can pull a mark far out, and the centre too.", "Densities of states are of both spins, and are converged to about 5%, except beside narrow peaks and in dips. Those at the Fermi level are averaged over about 0.1 eV, so beside a steep edge they take in its tail.", "The rest of the states lies in shells that aren't named, such as most elements' outer s, or in no orbital, as between the atoms. Most metals' empty p shells aren't projected on, so their neighbours' counts and shares take in part of that weight.", "The empty d shell of Ca is projected on for the shares, and not for the counts.", "The d shells of Ca and La are wide enough to take in part of the neighbours' states, so their weight in the filled states and at the Fermi level can be too high.", "The f shell of La is empty in the free atom, so its count is mixed in from other states, and its weight in the filled states and at the Fermi level depends much on the projection.", "These states are calculated without spin–orbit coupling, which would split Se 4p."], "structure": {"cell": {"a": 4.128, "c": 20.652}, "sites": [["Ca", "3a", 0, 0, 0], ["La", "3a", 0, 0, 0.4927], ["Se", "3a", 0, 0, 0.2504], ["S", "3a", 0, 0, 0.742]], "relaxed_in": "r²SCAN+rVV10", "starting_structure": "a calculated one from the Alexandria database"}, "values": {"filled_shells": {"La 5d": {"electrons_per_atom": 2.1, "centre_eV": null, "lower_mark_eV": null, "upper_mark_eV": -0.2}, "La 4f": {"electrons_per_atom": 0.2, "centre_eV": -2.98, "lower_mark_eV": -4.9, "upper_mark_eV": -0.1}, "Se 4p": {"electrons_per_atom": 4.9, "centre_eV": -4.17, "lower_mark_eV": -5.3, "upper_mark_eV": -3.5}, "S 3p": {"electrons_per_atom": 4.9, "centre_eV": -4.58, "lower_mark_eV": -5.5, "upper_mark_eV": -3.7}}, "states_at_the_fermi_level_per_eV_per_atom": 0.41, "mean_states_per_eV_per_atom_in_ranges_from_the_fermi_level": {"−1.5 to 0 eV": 0.17, "−0.3 to 0 eV": 0.38, "0 to 0.3 eV": 0.42, "0 to 1.5 eV": 0.98}, "shares_at_the_fermi_level_percent": {"La 5d": 63, "Ca 3d": 15, "La 4f": 9, "Se 4p": 4, "S 3p": 4, "the rest": 5}, "states_at_the_fermi_level_per_eV_per_atom_of_its_element": {"Ca 3d": 0.24, "La 5d": 1.03, "La 4f": 0.15, "Se 4p": 0.069, "S 3p": 0.064}}, "ground_state": {"method": "r²SCAN+rVV10", "program": "our DFT code", "energy_above_hull_meV_per_atom": 71, "magnetic_order": "none"}, "notes_on_the_results": {"notes": ["Part of La 5d lies far down, among the s bands, which pull its lower mark down to −10.4 eV, and can pull its centre too, which comes out at −3.60 eV, so neither is given as a value.", "Within 1.5 eV of the Fermi level the density of states, per eV and atom and averaged over about 0.1 eV, is highest (3.80) at the upper end of that range. Unaveraged, it is under 0.002, as in a gap or a very light band, from about −3.03 to −1.18 eV."]}, "run_times": {"this_property": ["Our DFT code, r²SCAN+rVV10 single point with density of states, 2 runs (4 atoms, 10×10×10 k-mesh, 19×19×19 k-mesh for the density of states): 24 to 25 s each on 16 vCPUs (AMD EPYC).", "Of these, the runs added for the analysis of the shells (methods run: r²SCAN+rVV10) used 6.4 vCPU-minutes.", "Of these, the runs added for the analysis of the Fermi level (methods run: r²SCAN+rVV10) used 6.7 vCPU-minutes.", "A calculation may also rest on runs that weren't added for it."]}}